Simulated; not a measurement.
{"subject": "A step of wet etching: the Sn–O bond of Sn(CH₃)₂(OH)–OSn(OH)₂CH₃, attacked in water by water, with 3 further water molecules", "context": "The cluster is a free molecule that stands for one site of a tin-oxo resist, with no lattice to hold it. A metal starts with at most four neighbours here, fewer than it has in many solids, and so may react far more easily than its film. Its levels include its uptake of water, which is taken to be fast, so they aren't like for like with a nonmetal's. It can take up only the case's own few waters, which it shares with any second metal, so it may still have too few. The etchant is met in rinses and every aqueous bath. Clusters and etchants are crossed systematically, so this needn't be a workable etch, and one step's rate isn't a film's etch rate.", "cluster_smiles": "[CH3][Sn]([OH])([OH])[O:2][Sn:1]([CH3])([CH3])[OH]", "etchant_smiles": "[OH2:3]", "numbered_atoms": "1 is the centre, 2 leaves it, and 3 or an atom like it attacks. Protons on N, O, S and halogens are free to move, so the names are of the starting forms.", "total_charge": 0, "method": {"search": "A learned potential (OrbMol-v2), with a correction for the solvent that we fitted to DFT, searched at random for the complexes, intermediates and saddles, with protons passing directly or by way of the other molecules. It kept only paths on which the named etchant breaks the named bond, though a water may bind the centre too, and which leave the cluster's other bonds whole. So an attack by another of the molecules, on another bond or on a capping group may be faster. It also left out structures with a further bridge to a metal, which can be much lower. Most of that search ran on a quicker network that we taught to copy the potential, which then refined the lowest. A second search tried more of the waters on each metal, and other ways of sharing them and their protons, at the minima and saddles of the likelier paths, and a third did so again at those that then seemed to decide the barrier. DFT converged those that seemed clearly lower, and ωB97M-V chose among them. B3LYP-D4 binds each of a metal's ligands about 10 kJ/mol more weakly than ωB97M-V. That, and its liking for H₃O⁺, were then allowed for in choosing those forms, the paths and the side wells. All structures are closed shells, so no path by way of radicals, or of the solid's own electrons and holes, was searched.", "structures_and_vibrations": "B3LYP-D4 in PySCF, in a C-PCM continuum of water with SMD's radii (but at least 2 Å for metals), then converged the lowest candidates, followed each saddle downhill to both its ends by relaxations in short steps, and gave the vibrations, by differences of its forces. Its basis is def2-SVP on H to F, and def2-TZVP on heavier atoms without the main groups' f functions, with diffuse functions on N, chalcogens and halogens. Every structure, vibration and energy here is from DFT or beyond. ", "energies": "Final energies are single points by PySCF, in the def2-TZVPD basis with density fitting, in SMD's continuum of water at 25 °C, with SMD18's radii for Br and I and at least 2 Å for each metal. Elements past Kr have def2's scalar-relativistic core potentials, and there is no other relativity, no spin–orbit coupling and no counterpoise correction. The second continuum is C-PCM, with 1.2 times the van der Waals radii (1.32 Å for H, and at least 2.4 Å for metals) and no surface tensions. The values in a vacuum are on the same structures. There most ions with two or more negative charges don't bind their last electrons, which only the basis holds in. CCSD(T) is a composite estimate of its basis limit in a vacuum, with ωB97M-V's solvation energy added: Hartree–Fock in quadruple zeta, MP2's correlation extrapolated from triple and quadruple zeta (both by PySCF), and Psi4's DLPNO-CCSD(T) less its local MP2 in triple zeta, with its normal cut-offs, but for a tight one on pairs and looser ones on triples. The bases are jun-cc-pV(n+d)Z for H, B to F and Al to Cl, cc-pwCVnZ for the d block, and aug-cc-pwCVnZ less its highest diffuse shell for the heavier p block, with core potentials from Cu on. The d block's outer cores and the heavier p block's d shells are correlated, and other cores are frozen. On 14 small reactions of ours, the local approximation was 0.014 eV (0.6% of their mean size) from canonical CCSD(T) on average, and at most 0.04 eV (3%), and bound every complex a little too weakly.", "charges_and_bond_orders": "Charges, Wiberg's bond orders (both in intrinsic atomic orbitals) and frontier levels are ωB97M-V's in SMD. Atoms are numbered by their lines in that point's own structure, and angles are in degrees.", "free_energies": "A free energy adds to each method's energy the zero-point and thermal terms of a rigid rotor and harmonic oscillator, with Grimme's free-rotor entropy for soft modes, at 1 mol/L. Each state is the lowest arrangement that was found for it, with no symmetry number or entropy of conformers, so values are for one bond. Changes of conformer and of hydrogen bonds, the moves of protons away from an intermediate's centre or within the reactants' and products' complexes, and a metal's uptake of water are all taken to be fast.", "barriers_and_rates": "The barrier is the largest rise in free energy along the path, from the separate reactants, their complex, or any intermediate that is reached before that rise's top. B3LYP-D4, with estimated thermal terms, judges which minima off the path are so reached. But where such a minimum seemed deep enough to raise the barrier, and its way in lay within about 30 kJ/mol of that top, ωB97M-V at 25 °C settles it for all methods. Every method's barrier is along the path that is lowest by ωB97M-V, which needn't be its own lowest. Rates are Eyring's, with no tunnelling or recrossing. The continuum is that of pure water at 25 °C at every temperature, which is a rough stand-in for a hot or concentrated bath, and its own entropy is counted in the energy. Bringing molecules together costs a gas's entropy here, so a barrier from the separate reactants probably grows too fast with temperature, by roughly 15 kJ/mol in 100 K, and these rates give no reliable activation energy."}, "known_errors": "These calculations missed their check against measurements, in every method. On 31 measured rates of molecules in water, ωB97M-V's barriers are 13 kJ/mol (17%) off on average, which is over a hundredfold in rate. It orders 49 of 53 clearly different pairs of molecules' rates rightly, but its differences are about as far off as the measured ones are large. Against 19 etch rates of Si, Ge and their compounds, each taken as one site's barrier, it's 27 kJ/mol (30%) off, and orders only 16 of 21 clear pairs rightly, so it doesn't predict selectivities. Its 22 activation energies are 30 kJ/mol (51%) too low on average. No molecule tested an oxidation, fluoride's attack on Si, or any bond of Si or Ge but Si–O, and nothing tested HfO₂, ZrO₂, a low-k film or any III–V compound but AlN. For metals, ωB97M-V's barriers are 15 kJ/mol (29%) too low on average for eight exchanges on dissolved Al and Ga. Against nine etch rates of metals' oxides they are 44 (54%) too low, and order only 8 of 14 clear pairs rightly. In our own tests, three new searches in place of the one, with an earlier and less thorough way of following them up, moved 102 barriers by 4 kJ/mol (6%) on average, 13 of them by over 10, and by at most 26. Converging and vibrating the structures again in a triple-zeta basis on every atom moved 21 smaller cases' barriers by 1.2 kJ/mol (1.4%) on average, and by at most 4. The forces leave out the grid's response. Adding it, on a finer grid, moved 34 structures' free energies by 0.3 kJ/mol on average (0.4% of a typical barrier), and by at most 3.", "separate_reactants": {"about": "The zero of every level is the cluster alone at 1 mol/L, and the etchant together with its waters at 13.8 mol/L, which is pure water's 55.3 shared among such clusters, each in the continuum. Its metal has taken up no more water there, so the other levels include any that it then binds.", "cluster": {"centre": "Sn2", "centre's_charge": 1.76, "centre's_neighbours": [{"atoms": "Sn2–O5", "group": "O(Sn), which leaves", "length_ang": 2.024, "bond_order": 0.64, "charge": -1.06, "hydrogen_bonds_accepted": 0}, {"atoms": "Sn2–C1", "group": "CH₃", "length_ang": 2.133, "bond_order": 0.83, "charge": -0.88, "angle_from_the_leaving_atom": 107}, {"atoms": "Sn2–C3", "group": "CH₃", "length_ang": 2.133, "bond_order": 0.84, "charge": -0.88, "angle_from_the_leaving_atom": 106}, {"atoms": "Sn2–O4", "group": "OH", "length_ang": 2.053, "bond_order": 0.6, "charge": -0.93, "hydrogen_bonds_accepted": 1, "angle_from_the_leaving_atom": 100}], "highest_filled_eV": -9.97, "lowest_empty_eV": 0.33}, "etchant_with_its_waters": {"molecules": "4 H₂O", "highest_filled_eV": -11.552}}, "mechanism": "hydrolysis, in which the metal's uptake of water isn't counted as a step of its own", "lowest_path_found": [{"point": "the reactants' complex", "molecules": "Sn₂C₃H₁₆O₆ + 2 H₂O", "free_energy_at_25_C_kJ_per_mol": {"ωB97M-V": -4.5, "PBE0-D3(BJ)": 2.7, "r²SCAN-D4": -11.2, "LC-ωPBE-D3(BJ)": 0.1, "ωB97M-V in C-PCM": -14.8}, "energy_without_thermal_terms_by_ωB97M-V_kJ_per_mol": -67.8, "centre": "Sn6", "centre's_charge": 1.71, "centre's_neighbours": [{"atoms": "Sn6–O5", "group": "O(Sn), which leaves", "length_ang": 2.028, "bond_order": 0.61, "charge": -1.01, "hydrogen_bonds_accepted": 1}, {"atoms": "Sn6–C7", "group": "CH₃", "length_ang": 2.134, "bond_order": 0.84, "charge": -0.87, "angle_from_the_leaving_atom": 108}, {"atoms": "Sn6–C8", "group": "CH₃", "length_ang": 2.134, "bond_order": 0.83, "charge": -0.87, "angle_from_the_leaving_atom": 115}, {"atoms": "Sn6–O9", "group": "OH", "length_ang": 2.094, "bond_order": 0.53, "charge": -0.94, "hydrogen_bonds_accepted": 1, "angle_from_the_leaving_atom": 94}, {"atoms": "Sn6–O13", "group": "OH₂", "length_ang": 2.613, "bond_order": 0.15, "charge": -0.78, "hydrogen_bonds_accepted": 0, "angle_from_the_leaving_atom": 80}]}, {"point": "held point 1", "what": "No lower saddle was found for this part, in which Sn6–O5 breaks. In its place this is the structure relaxed with O5–Sn6 held apart, from which DFT falls to the bonded side when it's let go.", "force_left_on_that_bond_eV_per_ang": 0.02, "free_energy_at_25_C_kJ_per_mol": {"ωB97M-V": 21.8, "PBE0-D3(BJ)": 18.7, "r²SCAN-D4": 16.4, "LC-ωPBE-D3(BJ)": 21.9, "ωB97M-V in C-PCM": 25.0}, "energy_without_thermal_terms_by_ωB97M-V_kJ_per_mol": -34.1, "centre": "Sn6", "centre's_charge": 1.76, "centre's_neighbours": [{"atoms": "Sn6–O5", "group": "OH(Sn), which leaves", "length_ang": 3.649, "bond_order": 0, "charge": -0.95, "hydrogen_bonds_accepted": 0}, {"atoms": "Sn6–C7", "group": "CH₃", "length_ang": 2.134, "bond_order": 0.83, "charge": -0.88, "angle_from_the_leaving_atom": 78}, {"atoms": "Sn6–C8", "group": "CH₃", "length_ang": 2.13, "bond_order": 0.84, "charge": -0.88, "angle_from_the_leaving_atom": 77}, {"atoms": "Sn6–O9", "group": "OH", "length_ang": 2.032, "bond_order": 0.66, "charge": -0.96, "hydrogen_bonds_accepted": 0, "angle_from_the_leaving_atom": 169}, {"atoms": "Sn6–O12", "group": "OH", "length_ang": 2.063, "bond_order": 0.55, "charge": -0.87, "hydrogen_bonds_accepted": 2, "angle_from_the_leaving_atom": 69}]}, {"point": "the products' complex", "molecules": "SnCH₈O₄ + SnC₂H₈O₂ + 2 H₂O", "free_energy_at_25_C_kJ_per_mol": {"ωB97M-V": 4.1, "PBE0-D3(BJ)": 5.2, "r²SCAN-D4": -3.7, "LC-ωPBE-D3(BJ)": 6.1, "ωB97M-V in C-PCM": 0.6}, "energy_without_thermal_terms_by_ωB97M-V_kJ_per_mol": -54.0, "centre": "Sn6", "centre's_charge": 1.76, "centre's_neighbours": [{"atoms": "Sn6–O5", "group": "OH(Sn), which leaves", "length_ang": 3.74, "bond_order": 0, "charge": -0.9, "hydrogen_bonds_accepted": 1}, {"atoms": "Sn6–C7", "group": "CH₃", "length_ang": 2.132, "bond_order": 0.84, "charge": -0.88}, {"atoms": "Sn6–C8", "group": "CH₃", "length_ang": 2.13, "bond_order": 0.86, "charge": -0.87}, {"atoms": "Sn6–O9", "group": "OH", "length_ang": 2.063, "bond_order": 0.56, "charge": -0.87, "hydrogen_bonds_accepted": 2}, {"atoms": "Sn6–O12", "group": "OH", "length_ang": 2.03, "bond_order": 0.64, "charge": -0.93, "hydrogen_bonds_accepted": 1}]}], "barrier": {"at_25_C_kJ_per_mol": {"ωB97M-V": 26.3, "PBE0-D3(BJ)": 18.7, "r²SCAN-D4": 27.6, "LC-ωPBE-D3(BJ)": 21.9, "ωB97M-V in C-PCM": 39.8}, "range_over_the_methods_kJ_per_mol": 21.1, "that_range_as_percent_of_ωB97M-V's_barrier": 80, "by_ωB97M-V_it_runs": "from the reactants' complex to held point 1", "its_parts_by_ωB97M-V_kJ_per_mol": {"energy_in_a_vacuum": 67.2, "the_continuum": -33.5, "zero_point_energy": -5.0, "thermal_enthalpy": 0.0, "minus_T_times_entropy": -2.4}, "the_same_rise_by_the_structures'_B3LYP-D4_kJ_per_mol": 18.5}, "rates": [{"celsius": 25, "barrier_by_ωB97M-V_kJ_per_mol": 26.3, "log10_of_the_rate_per_second_in_pure_water": {"ωB97M-V": 8.2, "PBE0-D3(BJ)": 9.5, "r²SCAN-D4": 8.0, "LC-ωPBE-D3(BJ)": 9.0, "ωB97M-V in C-PCM": 5.8}}, {"celsius": 80, "barrier_by_ωB97M-V_kJ_per_mol": 31.7, "log10_of_the_rate_per_second_in_pure_water": {"ωB97M-V": 8.2, "PBE0-D3(BJ)": 8.6, "r²SCAN-D4": 8.8, "LC-ωPBE-D3(BJ)": 8.2, "ωB97M-V in C-PCM": 7.0}}, {"celsius": 160, "barrier_by_ωB97M-V_kJ_per_mol": 46.2, "log10_of_the_rate_per_second_in_pure_water": {"ωB97M-V": 7.4, "PBE0-D3(BJ)": 7.8, "r²SCAN-D4": 8.0, "LC-ωPBE-D3(BJ)": 7.4, "ωB97M-V in C-PCM": 7.0}}], "net_reaction": {"about": "That bond's reaction with the neutral reagent, between separate molecules in the continuum with no explicit water, each at 1 mol/L but for water, which is pure. Against eight measured equilibria, ωB97M-V's net reactions are 28 kJ/mol (109%) too favourable for the four in which HF replaces a borate's OH, and 6 (47%) off on average for the rest.", "smiles": "O + [CH3][Sn]([CH3])([OH])[O][Sn]([CH3])([OH])[OH] >> [CH3][Sn]([CH3])([OH])[OH] + [CH3][Sn]([OH])([OH])[OH]", "free_energy_at_25_C_kJ_per_mol": {"ωB97M-V": -6.6, "PBE0-D3(BJ)": -5.0, "r²SCAN-D4": -4.5, "LC-ωPBE-D3(BJ)": -5.6, "CCSD(T)": -1.6, "ωB97M-V in C-PCM": -3.3}, "energy_without_thermal_terms_by_ωB97M-V_kJ_per_mol": 23.7}, "starts_in_the_search": 13086, "doubts": ["Some of these results are doubtful; see the notes after them."], "series": ["Sn(OH)–OSn(OH)₂CH₃, with OH or CH₃ on the centre, in which what changes is the number of CH₃ groups on the centre", "Sn(CH₃)₂(OH)–OSn(OH)₂CH₃ with each etchant"], "structures_ang": {"the separate cluster": ["C -0.303 2.762 0.240", "Sn -0.181 1.113 -1.106", "C -0.984 0.934 -3.074", "O 1.833 0.722 -1.176", "O -0.809 -0.524 -0.095", "Sn 0.174 -1.406 1.383", "C -0.379 -3.389 1.895", "O -0.074 -0.210 2.993", "O 2.107 -1.168 0.878", "H 0.204 2.470 1.172", "H 0.192 3.637 -0.204", "H -1.360 2.987 0.442", "H -2.081 0.984 -3.017", "H -0.669 -0.034 -3.487", "H -0.601 1.756 -3.695", "H 2.083 0.279 -2.002", "H 0.272 -3.721 2.714", "H -1.430 -3.380 2.215", "H -0.246 -4.025 1.010", "H 0.105 0.718 2.768", "H 2.148 -0.506 0.146"], "the reactants' complex": ["C -0.649 2.852 2.331", "Sn -0.889 1.209 1.004", "O 2.528 1.785 -0.446", "O -0.074 2.757 -0.720", "O 0.647 0.109 0.387", "Sn 0.542 -1.636 -0.641", "C 2.369 -2.689 -0.314", "C -1.440 -2.292 -1.085", "O 0.905 -0.739 -2.498", "O -1.714 -0.313 2.154", "O -0.986 1.191 -2.783", "O -2.362 1.091 -0.385", "O -0.179 -2.453 1.734", "H -1.318 3.657 1.999", "H 0.398 3.178 2.278", "H -0.907 2.521 3.345", "H -2.966 0.368 -0.154", "H -1.892 -0.024 3.062", "H 3.162 -1.943 -0.157", "H 2.279 -3.336 0.569", "H 2.596 -3.291 -1.205", "H -2.126 -1.879 -0.334", "H -1.474 -3.390 -1.055", "H -1.712 -1.930 -2.086", "H 1.784 -0.334 -2.538", "H -1.608 0.993 -2.047", "H -0.763 -1.688 2.008", "H 0.579 -2.420 2.338", "H -0.291 0.481 -2.722", "H 3.058 2.075 0.311", "H 1.917 1.078 -0.089", "H 0.906 2.675 -0.678", "H -0.317 2.337 -1.584"], "held point 1": ["C -1.045 -2.272 -2.728", "Sn -1.054 -1.530 -0.740", "O -1.594 0.385 -0.512", "O -2.441 -2.345 0.490", "O 0.686 -1.756 0.216", "Sn 2.193 1.507 -0.414", "C 1.617 0.884 -2.372", "C 3.569 0.575 0.918", "O 2.789 3.449 -0.472", "O 0.355 -0.269 2.554", "O -2.340 -0.941 2.852", "O 0.441 1.710 0.656", "O -3.416 1.152 1.336", "H -0.872 -3.356 -2.689", "H -0.237 -1.765 -3.271", "H -2.022 -2.047 -3.178", "H -2.819 0.852 0.600", "H -2.462 -3.315 0.441", "H 0.671 1.379 -2.629", "H 2.407 1.177 -3.078", "H 1.490 -0.207 -2.380", "H 3.651 1.200 1.819", "H 4.547 0.490 0.425", "H 3.189 -0.421 1.180", "H 2.368 3.935 -1.199", "H 0.645 -1.303 1.094", "H -0.597 -0.473 2.712", "H -2.786 -0.147 2.478", "H -2.380 -1.574 2.095", "H 0.264 2.632 0.902", "H 0.353 0.527 1.970", "H -0.852 0.915 -0.110", "H -4.314 0.953 1.032"], "the products' complex": ["C -2.176 3.294 0.853", "Sn -0.397 2.232 1.340", "O -0.351 1.481 -0.827", "O 1.471 2.809 0.799", "O -0.361 0.248 1.765", "Sn 0.446 -2.357 -0.794", "C 1.801 -2.921 0.753", "C -0.201 -3.461 -2.497", "O 1.225 -0.571 -1.471", "O -0.174 2.815 3.309", "O 3.101 0.667 0.137", "O -1.253 -1.672 0.079", "O -2.611 0.104 -1.377", "H -1.940 4.019 0.063", "H -2.536 3.805 1.755", "H -2.920 2.571 0.492", "H 0.299 0.748 -1.038", "H 1.883 3.296 1.531", "H 1.439 -3.839 1.236", "H 2.794 -3.088 0.314", "H 1.840 -2.098 1.481", "H -0.878 -2.823 -3.081", "H -0.729 -4.364 -2.157", "H 0.674 -3.741 -3.100", "H 1.350 -0.552 -2.433", "H 0.613 2.425 3.718", "H -1.229 1.095 -1.092", "H 2.502 0.168 -0.463", "H 2.556 1.443 0.404", "H -0.999 -1.006 0.770", "H -0.391 0.106 2.724", "H -2.173 -0.654 -0.893", "H -2.675 -0.181 -2.300"]}, "notes_on_the_results": {"doubts": ["The highest point of the climb is held point 1, and no saddle, so the barrier is only a rough one."]}, "run_times": ["search by a learned potential (OrbMol-v2) plus a model of solvation (33 atoms): 1,070 s on 32 vCPUs (Intel Xeon).", "convergence of saddles, with the descents to their ends, by B3LYP-D4 in C-PCM water, in PySCF (33 atoms): 926 s on 16 vCPUs (AMD EPYC).", "relaxation of the lowest candidates by B3LYP-D4 in C-PCM water, in PySCF, 4 runs (33 atoms): 500 to 641 s each on 16 vCPUs (AMD EPYC, Intel Xeon).", "search by a learned potential (OrbMol-v2) plus a model of solvation, 8 runs (11 to 33 atoms): 76 to 1,281 s each on 16 vCPUs (AMD EPYC, Intel Xeon).", "vibrations by B3LYP-D4 in C-PCM water, in PySCF, 5 runs (33 atoms): 912 to 1,264 s each on 32 vCPUs (AMD EPYC, Intel Xeon).", "def2-TZVPD single points in PySCF, in four functionals in SMD water, and in ωB97M-V also in C-PCM and a vacuum, 5 runs (33 atoms): 1,065 to 1,343 s each on 8 vCPUs (AMD EPYC, Intel Xeon).", "relaxation of the lowest candidates by B3LYP-D4 in C-PCM water, in PySCF (21 atoms): 451 s on 8 vCPUs (AMD EPYC).", "vibrations by B3LYP-D4 in C-PCM water, in PySCF (21 atoms): 457 s on 16 vCPUs (AMD EPYC).", "relaxation of the lowest candidates by B3LYP-D4 in C-PCM water, in PySCF, 4 runs (3 to 13 atoms): 17 to 133 s each on 4 vCPUs (AMD EPYC).", "vibrations by B3LYP-D4 in C-PCM water, in PySCF, 4 runs (3 to 13 atoms): 7 to 258 s each on 4 vCPUs (AMD EPYC, Intel Xeon).", "search by a learned potential (OrbMol-v2) plus a model of solvation (3 atoms): 10 s on 4 vCPUs (AMD EPYC).", "def2-TZVPD single points in PySCF, in four functionals in SMD water, and in ωB97M-V also in C-PCM and a vacuum, 5 runs (3 to 21 atoms): 18 to 450 s each on 4 vCPUs (AMD EPYC, Intel Xeon)."]}